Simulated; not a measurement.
{"formula": "ZrNi2Ir", "space_group": "P4/mmm", "property": "plasma frequency and Fermi velocity", "method": {"name": "r²SCAN", "program": "The DFT code and BoltzTraP2 26.3.1", "known_error": "In our tests on 28 metals, its plasma frequencies missed the measured ones by 13% in the median and were mostly too high, most of all in the magnets Fe and FeSn, at 1.7 and 2.6 times the measured."}, "notes": ["BoltzTraP2 interpolated the bands from 322 irreducible k-points. The sums over the Fermi surface are at 300 K, without spin–orbit coupling. The plasma frequency is Drude's, unscreened. All electrons are taken to have one mean free path λ, which isn't calculated. Correlations that make electrons heavier are left out.", "These are the figures of the magnetic order that is given, and can change much with that order."], "caution": "The crystal's structure or ground state is in some doubt; see the notes after the results.", "structure": {"cell": {"a": 3.808, "c": 3.814}, "sites": [["Zr", "1a", 0, 0, 0], ["Ni", "2e", 0, 0.5, 0.5], ["Ir", "1c", 0.5, 0.5, 0]], "relaxed_in": "r²SCAN", "starting_structure": "a calculated one from the Alexandria database"}, "values": {"plasma_frequency_eV": 4.11, "rms_fermi_velocity_1e5_m_per_s": 3.63, "resistivity_times_mean_free_path_1e-16_ohm_m2": 12.7, "lowest_plasma_frequency_eV": 3.87, "highest_plasma_frequency_eV": 4.54, "resistivity_times_mean_free_path_along_best_axis_1e-16_ohm_m2": 9.06, "resistivity_times_mean_free_path_along_worst_axis_1e-16_ohm_m2": 16.0, "spin_polarisation_of_current_percent": -4}, "ground_state": {"method": "r²SCAN", "program": "dft", "energy_above_hull_meV_per_atom": 4, "magnetic_order": "ferromagnetic"}, "notes_on_the_results": {"notes": ["The plasma frequency is 3.87 eV in the ab plane and 4.54 along c, with a root mean square of 4.11.", "The resistivity times λ is 16.0 × 10⁻¹⁶ Ω m² in the ab plane and 9.06 along c, with a harmonic mean of 12.7.", "The mean plasma frequency is 2.85 eV for the majority spin and 2.96 eV for the minority spin, which add in squares. In these sums the two spins have 0.15 and 0.53 states per eV and atom, with root-mean-square velocities of 5.37 and 2.96 × 10⁵ m/s. With one relaxation time, the current's spin polarisation is 4%, in favour of the minority spin.", "The remaining notes are on the crystal's structure and ground state.", "DFT often gives a metal weak moments that the real one lacks, so this one's may not be real."]}, "run_times": {"this_property": ["r²SCAN single point with band energies (4 atoms, 3,718 k-points, bands at 135 k-points, spin-polarised): 29 s on 4 vCPUs (AMD EPYC).", "r²SCAN single point with band energies, 2 runs (4 atoms, 3,718 k-points, spin-polarised): 11 s (bands at 322 k-points) and 12 s (bands at 320 k-points) on 16 vCPUs (AMD EPYC).", "BoltzTraP2, band interpolation and Boltzmann transport, 2 runs (4 atoms): 10 s (9 bands, 135 irreducible k-points) and 14 s (10 bands, 322 irreducible k-points) on 4 vCPUs (AMD EPYC).", "Together these used 9.7 vCPU-minutes."]}}